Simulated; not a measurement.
{"formula": "HgAl2Se4", "space_group": "I-4", "property": "point defect", "of": {"defect": "interstitial Al"}, "method": {"name": "r²SCAN supercell at one k-point, searched from several starting structures in PBEsol, corrected for its size, and set against HSE06's band edges", "program": "VASP 6.6.1, with our DFT code for the band edges and the permittivity, and pydefect 0.10.1 for the correction"}, "notes": ["Charges from +3 to +1 were calculated, in a supercell of 56 atoms whose images lie 11.6 Å apart. There, at one mean-value k-point, away from Γ, VASP relaxed eight defect structures with PBEsol, and then, with r²SCAN, the best at each charge that the defect held. A relaxation stops, often at its first step in the second functional, once it is predicted to gain under 4 meV more in the first or 8 meV in the second, and that gain is counted. One that runs out of steps may have up to 50 meV left. The size correction (after Kumagai and Oba) uses a static permittivity of 10.0 to 11.5 by axis.", "The remaining notes are on the crystal's structure and ground state.", "The gap in r²SCAN is typically 20 to 30% too narrow, by our tests.", "With spin–orbit coupling a gap in r²SCAN is usually too narrow, so it needn't be nearer the real one than the gap without."], "caution": "Some of these results are doubtful; see the notes after them.", "values": {"host_band_gap_eV": 2.41, "stable_charges": [3, 1], "further_charges_may_be_stable": true, "transition_levels": [{"charges": "+3/+1", "above_valence_band_eV": 2.12, "below_conduction_band_eV": 0.29}], "formation_energy_with_fermi_level_at_valence_band_top_eV": {"+3": -2.92, "+1": 1.31}, "formation_energy_with_fermi_level_in_mid_gap_eV": 0.69, "growth_for_these_energies": {"favours_the_defect": "most", "chemical_potentials_from_elements_at_0_K_eV": {"Al": -1.36}, "in_equilibrium_with": ["elemental Hg", "solid Al₂Se₃ from the Materials Project"]}, "opposite_growth": {"chemical_potentials_from_elements_at_0_K_eV": {"Al": -2.64}, "in_equilibrium_with": ["elemental Se", "solid HgSe from the Materials Project"], "adds_to_formation_energy_eV": 1.28}}, "structure": {"cell": {"a": 5.811, "c": 10.819}, "sites": [["Hg", "2a", 0, 0, 0], ["Al", "2b", 0, 0, 0.5], ["Al", "2c", 0, 0.5, 0.25], ["Se", "8g", 0.2279, 0.2307, 0.6377]], "relaxed_in": "r²SCAN", "starting_structure": "a measured one from the Crystallography Open Database"}, "ground_state": {"method": "r²SCAN", "program": "our DFT code", "energy_above_hull_meV_per_atom": 0, "magnetic_order": "none"}, "notes_on_the_results": {"notes": ["Aligned by the mean electrostatic potential, HSE06's valence-band top lies 0.31 eV below r²SCAN's, and its conduction-band bottom 0.17 eV above r²SCAN's, whose gap is 1.93 eV with the supercell's settings. These values leave out spin–orbit coupling, which narrows the ground state's gap by 0.12 eV. Unless it is said below, a deep level stays put while those edges move, so its depth changes by that edge's shift.", "The level (+3/+1) takes more than one electron at once, but there the charge +2 lies 0.08 eV higher by a hydrogen-like estimate, so near that a negative U isn't shown.", "At a charge of +3, it has 4 Se at 2.42 Å. At a charge of +1, it has 3 Se at 2.38 to 2.55 Å and 1 Hg at 2.43 Å, and 2 Se atoms have moved 0.8 to 0.9 Å off their sites.", "From its element at 0 K, whatever else that would form, it costs 1.36 eV less.", "No run was made at a negative charge, since the search stops where PBEsol shows no level of the defect's own for more electrons, so such a state isn't ruled out.", "No charge more negative than +1 was calculated. The defect may rearrange again to take more carriers, so which of those are stable isn't known.", "These numbers aren't settled, and are only for information. With the Fermi level at the valence-band top, the formation energy came out at 3.70 eV at a charge of 0. Counted from the valence-band top, the runs put the level (+1/0) at 2.39 eV.", "With the Fermi level less than 0.97 eV above the valence-band top its energy is below zero, so it would form until it had pushed the Fermi level back.", "The size correction reaches 1.7 eV, so the energy at a charge of +3 is less sure. Only its likeliest places were calculated, so a lower one may have been missed. Only the nearest neighbours are listed, so longer bonds may be left out. HSE06 often makes so wide a gap too narrow, by a few tenths of an eV or, in the widest, by over 2 eV, so levels may lie further from one edge or both than is given, and one just inside the true gap may be missed. The edges' error also passes into the formation energies of charged states, and of those with a shallow or localised carrier.", "The remaining notes are on the crystal's structure and ground state.", "Learned potentials relaxed some other structures of this formula and put them higher, and DFT didn't calculate them, so one may still be lower."], "on_the_method": {"known_error": "This sort of defect wasn't checked systematically, but donors' levels deeper than 0.1 eV were 0.4 eV from measured ones on average, and anion vacancies' 0.6 eV; formation energies were 0.5 eV off for Schottky and Frenkel pairs, nearly all in halides, and a like calculation of neutral oxygen vacancies was 0.8 eV off."}}, "run_times": {"this_property": ["Our DFT code, r²SCAN single point (7 atoms, 4×4×4 k-mesh): 8 s on 4 vCPUs (Intel Xeon).", "Our DFT code, HSE06 single point with band energies (7 atoms, 4×4×4 k-mesh, bands at 1 k-point): 36 s on 16 vCPUs (Intel Xeon).", "Our DFT code, r²SCAN single point with band energies (7 atoms, 5×5×5 k-mesh, bands at 4 k-points): 9 s on 4 vCPUs (Intel Xeon).", "Our DFT code, r²SCAN DFPT Γ-point phonons, permittivity and Born charges with their ground state (7 atoms, 75 k-points, 7×7×7 k-mesh for the density and further k-points of its own for the field's response): 49 s on 16 vCPUs (AMD EPYC).", "pydefect, finite-size charge corrections, 14 runs: 2 to 3 s each on 4 vCPUs (AMD EPYC), summing to 29 s.", "Its runs, timed or not, include those on the perfect crystal, and any on an element, but not those behind its hull of competing phases."]}}